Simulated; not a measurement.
{"formula": "Ba4RhAu", "space_group": "C2/c", "property": "electric field gradients and quadrupole couplings", "method": {"name": "r²SCAN+rVV10", "program": "dft", "known_error": "These runs use the DFT code's usual PAW data, as the ground state did."}, "notes": ["The gradients are for atoms at rest. Vzz is the tensor's principal value of largest size. A coupling is the size of eQVzz/h, for the isotope's tabulated quadrupole moment Q (Stone, IAEA, INDC(NDS)-0833, 2021). A site's number counts its element's sites in the structure's order.", "Spin–orbit coupling is left out, which can move the gradients at and beside Au. In our tests it moved some heavy elements' by next to nothing, and Bi's in Bi₂Se₃ by over half."], "caution": "Some of these results are doubtful; see the notes after them.", "structure": {"cell": {"a": 9.299, "b": 17.779, "c": 7.798, "beta": 125.77}, "sites": [["Ba", "8f", 0.2284, 0.1857, 0.2431], ["Ba", "8f", 0.2347, 0.0532, 0.7327], ["Rh", "4e", 0, 0.0806, 0.25], ["Au", "4e", 0, 0.5725, 0.25]], "relaxed_in": "r²SCAN+rVV10", "starting_structure": "a calculated one from the Alexandria database"}, "values": {"sites": {"Ba1": {"Vzz_1e21_V_per_m2": -5.08, "asymmetry": 0.34, "isotope": "137Ba", "quadrupole_coupling_size_MHz": 29.0, "highest_NQR_line_MHz": 14.8}, "Ba2": {"Vzz_1e21_V_per_m2": 3.66, "asymmetry": 0.98, "isotope": "137Ba", "quadrupole_coupling_size_MHz": 20.9, "highest_NQR_line_MHz": 12.0}, "Rh": {"Vzz_1e21_V_per_m2": 1.34, "asymmetry": 0.62}, "Au": {"Vzz_1e21_V_per_m2": 7.54, "asymmetry": 0.38, "Vzz_axis": "at 40° to its shortest bond (to Ba)", "isotope": "197Au", "quadrupole_coupling_size_MHz": 99.8, "highest_NQR_line_MHz": 51.1}}}, "ground_state": {"method": "r²SCAN+rVV10", "program": "dft", "energy_above_hull_meV_per_atom": 32, "magnetic_order": "ferromagnetic", "kind_of_order_is_decided_in_this_method": false}, "notes_on_the_results": {"notes": ["By Löwdin's projections in the DFT code, Au's d orbitals hold 9.70 electrons, and dxy + dx²−y² − (dxz + dyz)/2 − dz² is +0.01, with z along the axis of Vzz. These counts move charge from anions to cations, so they compare only between sites with like neighbours, and to about 0.03 electron. A positive imbalance makes Vzz more positive, but uneven p orbitals, which aren't counted, often outweigh it.", "The gradient at Au is less sure than the known error says. Those of linear gold(I) were 11 to 38% too small, and those of square-planar gold(III) up to 1.9 mm/s off, most of all where the measured one is near zero.", "At Ba1, Ba2 and Rh, a coarser mesh of k-points may change the gradient by up to a quarter, or by 0.04 × 10²¹ V/m² where it is small.", "Where the asymmetry is near 1, Vzz's sign and axis say little.", "The remaining notes are on the crystal's structure and ground state.", "Started from a learned potential's guess instead, DFT relaxes the crystal into another form, with space group C2/c and 38.64 Å³ per atom, which is 17 meV per atom lower.", "Another structure of this formula, one from Alexandria in space group P2_1/c, lies 17 meV per atom below the crystal.", "The magnetic order is undecided, since no order with opposed spins was tried. DFT often gives a metal weak moments that the real one lacks, so this one's may not be real."]}, "run_times": {"this_property": ["r²SCAN+rVV10 single point with electric field gradients (12 atoms, 384 k-points, spin-polarised): 12 min on 16 vCPUs (Intel Xeon).", "r²SCAN+rVV10 single point with electric field gradients on a coarser k-mesh as a check (12 atoms, 189 k-points, spin-polarised): 91 s on 16 vCPUs (Intel Xeon).", "r²SCAN+rVV10 single point, 2 runs (12 atoms, 189 k-points, spin-polarised): 2.0 to 2.8 min each on 16 vCPUs.", "Together these used 4.8 vCPU-hours."]}}